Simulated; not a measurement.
{"formula": "HfZrGe2", "space_group": "R-3m", "property": "band gap", "method": {"name": "HSE06, without phonons or spin–orbit coupling", "program": "dft", "known_error": "In our tests HSE06 closed several narrow gaps, of up to 0.3 eV, and an optical one of 0.75 eV. A zero can also be false where the real crystal has a lower symmetry."}, "structure": {"cell": {"a": 3.851, "c": 18.838}, "sites": [["Hf", "3a", 0, 0, 0], ["Zr", "3b", 0, 0, 0.5], ["Ge", "6c", 0, 0, 0.251]], "relaxed_in": "r²SCAN", "starting_structure": "a calculated one from the Alexandria database"}, "values": {"band_gap_eV": 0.0}, "ground_state": {"method": "r²SCAN", "program": "dft", "energy_above_hull_meV_per_atom": 27, "band_gap_eV": 0.0, "band_gap_with_spin_orbit_eV": 0.0, "magnetic_order": "none"}, "notes_on_the_results": {"notes": ["The remaining notes are on the crystal's structure and ground state.", "Another structure of this formula, one from Alexandria in space group Pmc2_1, lies 12 meV per atom below the crystal."]}, "run_times": {"this_property": ["HSE06 single point with band energies (4 atoms, 196 k-points, bands at 7 k-points): 12 s on 16 vCPUs (AMD EPYC)."]}}